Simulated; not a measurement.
{"formula": "YOF", "space_group": "R-3m", "property": "a dopant's or impurity's charge states, levels and formation energy", "of": {"defect": "interstitial C"}, "series": ["Guests between the atoms in YOF (R-3m)", "C between the atoms in different crystals"], "results": {"r²SCAN": {"method": {"name": "r²SCAN supercell at one k-point, searched from several starting structures in PBEsol, corrected for its size, and set against HSE06's band edges, with the energies of the states that are stable or nearly so from a larger supercell of 132 atoms", "program": "VASP 6.6.1 for the supercells and the alignment of the band edges, and our DFT code for the host's permittivities, gap in HSE06 and competing phases, with our own scripts for the search, the relaxations and the size correction", "known_error": "As it's run here, against 10 measured levels of interstitials (all in Si or Ge), this method was 0.08 eV off on average, or 7% of the gap (18% at worst), where guessing mid-gap is 27% off. Any that it didn't find in the gap (2) count as at its edge. That passed our mark. The tests of the method as it's run here weren't blind: the calculation, and our rules for which values count, were refined after results on those cases had been seen, though nothing was fitted to them. Formation energies were checked only for 8 interstitial 3d metals in Si, and were 0.43 eV (16%) from measured ones on average, and mostly too low.", "formation_energies": "They are VASP's, all lowered by 0.06 eV, which is our DFT code's difference from it on single points at a charge of +1, each with its own elements. That is because VASP's PAW files here are lighter. At a charge of +4 the shifted energy still lies about 0.28 eV above our DFT code's."}, "values": {"host_band_gap_in_HSE06_eV": 6.64, "stable_charges": null, "transition_levels": [{"charges": "+4/+2", "above_valence_band_eV": 2.53, "below_conduction_band_eV": 4.11}, {"charges": "+2/+1", "above_valence_band_eV": 3.08, "below_conduction_band_eV": 3.56}, {"charges": "+1/0", "above_valence_band_eV": null, "below_conduction_band_eV": null}, {"charges": "0/-1", "above_valence_band_eV": null, "below_conduction_band_eV": null}, {"charges": "-1/-2", "above_valence_band_eV": 4.33, "below_conduction_band_eV": 2.31}, {"charges": "-2/-4", "above_valence_band_eV": 5.67, "below_conduction_band_eV": 0.96}], "formation_energy_with_fermi_level_at_valence_band_top_eV": {"+4": -5.75, "+3": -3.05, "+2": -0.69, "+1": 2.4, "0": null, "-1": 10.08, "-2": 14.41, "-3": 20.37, "-4": 25.76}, "formation_energy_with_fermi_level_in_mid_gap_eV": null, "growth_for_these_energies": {"favours_the_defect": "most", "chemical_potentials_from_elements_at_0_K_eV": {"C": 0.0}, "in_equilibrium_with": ["elemental C"]}, "unpaired_electrons": {"+4": 0, "+2": 0, "+1": 1, "0": 0, "-1": 1, "-2": 0, "-4": 0}, "capture_of_a_carrier": {"charge_before": 2, "captures": "electron", "zero_phonon_line_eV": 3.56, "relaxation_energy_eV": 1.47, "mean_phonon_energy_meV": 78, "huang_rhys_factor": 18.9, "classical_barrier_to_nonradiative_capture_eV": 0.74, "emission_peak_if_radiative_eV": 2.09, "emission_width_at_300_K_eV": 0.84}}, "bader_charges": {"method": "Bader's partition of r²SCAN's density in our DFT code, on VASP's structures and spins, in units of e. They are usually much smaller than formal charges.", "by_the_cell's_charge": {"+4": {"guest": 2.28, "nearest_neighbours": [{"element": "O", "count": 3, "mean_charge": -1.29, "in_the_perfect_crystal": -1.44}]}, "+2": {"guest": 1.0, "nearest_neighbours": [{"element": "O", "count": 2, "mean_charge": -1.31, "in_the_perfect_crystal": -1.44}]}, "+1": {"guest": 0.39, "nearest_neighbours": [{"element": "O", "count": 2, "mean_charge": -1.3, "in_the_perfect_crystal": -1.44}]}, "−1": {"guest": -0.64, "nearest_neighbours": [{"element": "O", "count": 1, "mean_charge": -1.25, "in_the_perfect_crystal": -1.44}]}, "−2": {"guest": -1.13, "nearest_neighbours": [{"element": "O", "count": 1, "mean_charge": -1.23, "in_the_perfect_crystal": -1.44}]}, "−4": {"guest": -2.06, "nearest_neighbours": [{"element": "Y", "count": 4, "mean_charge": 2.09, "in_the_perfect_crystal": 2.29}]}}}, "second_code": {"method": "Our DFT code repeated the stable states in r²SCAN as single points on VASP's structures and spins, with its own PAW files and its own energies of the elements. It then searched each for a lower electronic state, with the spin free and the atoms held. The structures, the band edges, any change in a larger supercell and any hydrogen-like estimate are taken from the first calculation, so those aren't checked.", "levels_above_valence_band": {"(+4/+2)": {"VASP_eV": 2.53, "dft_eV": 2.64, "difference_as_percent_of_the_gap": 1.6}, "(+2/+1)": {"VASP_eV": 3.08, "dft_eV": 3.15, "difference_as_percent_of_the_gap": 1.0}, "(−1/−2)": {"VASP_eV": 4.33, "dft_eV": 4.33, "difference_as_percent_of_the_gap": 0.0}, "(−2/−4)": {"VASP_eV": 5.67, "dft_eV": 5.66, "difference_as_percent_of_the_gap": -0.2}}, "search_by_charge": {"+4": "It found no state more than 0.05 eV lower.", "+2": "It found no state more than 0.05 eV lower.", "+1": "It found no state more than 0.05 eV lower.", "−1": "It found no state more than 0.05 eV lower.", "−2": "It found no state more than 0.05 eV lower.", "−4": "It found no state more than 0.05 eV lower."}}, "g0w0": {"method": "Our DFT code ran G₀W₀ from r²SCAN, without spin–orbit coupling, on the host's own cell, with a k-mesh of 8×8×4, and on the defect's closed shells, with the supercell's 66 sites and one k-point. A closed shell's quasiparticle gives the level with the atoms held, and our own code corrects that for the cell's size, taking its charge as a point. VASP's energy of the relaxation that follows is added where an electron leaves, and subtracted where one arrives. A level that takes several electrons at once is the mean of its steps. These levels weren't converged in the cell's size or checked against measurements, and a d or f level can depend strongly on the functional from which G₀W₀ starts.", "host's_gap_eV": 7.62, "levels": {"(+4/+2)": {"r²SCAN's_level_as_percent_of_HSE06's_gap": 38, "G₀W₀'s_level_above_its_valence_band_eV": 2.98, "as_percent_of_its_gap": 39, "steps": [{"from_charge": 4, "to_charge": 3, "G₀W₀'s_level_with_the_atoms_held_eV": 5.69, "r²SCAN's_relaxation_energy_eV": 2.15, "change_in_a_larger_supercell_eV": -0.2}, {"from_charge": 2, "to_charge": 3, "G₀W₀'s_level_with_the_atoms_held_eV": 0.22, "r²SCAN's_relaxation_energy_eV": 2.29, "change_in_a_larger_supercell_eV": 0.1}]}, "(+2/+1)": {"r²SCAN's_level_as_percent_of_HSE06's_gap": 46, "G₀W₀'s_level_above_its_valence_band_eV": 3.63, "as_percent_of_its_gap": 48, "steps": [{"from_charge": 2, "to_charge": 1, "G₀W₀'s_level_with_the_atoms_held_eV": 5.08, "r²SCAN's_relaxation_energy_eV": 1.47, "change_in_a_larger_supercell_eV": 0.02}]}, "(−1/−2)": {"r²SCAN's_level_as_percent_of_HSE06's_gap": 65, "G₀W₀'s_level_above_its_valence_band_eV": 4.83, "as_percent_of_its_gap": 63, "steps": [{"from_charge": -2, "to_charge": -1, "G₀W₀'s_level_with_the_atoms_held_eV": 3.74, "r²SCAN's_relaxation_energy_eV": 1.12, "change_in_a_larger_supercell_eV": -0.03}]}}}}, "HSE06": {"method": {"name": "HSE06 supercell at one k-point, with the atoms relaxed from where r²SCAN left them after a search in PBEsol, and corrected for its size, with r²SCAN's changes of energy in a larger supercell of 132 atoms", "program": "Our DFT code, after the semilocal runs in VASP 6.6.1, with our own scripts for the search, the relaxations and the size correction", "known_error": "As it's run here, against 9 measured levels of interstitials (all in Si or Ge), this method was 0.13 eV off on average, or 12% of the gap (28% at worst), where guessing mid-gap is 26% off. Any that it didn't find in the gap (2) count as at its edge. That missed our pass mark, since it lacked over a fifth of the levels. It gave no value for 1 more. The tests of the method as it's run here weren't blind: the calculation, and our rules for which values count, were refined after results on those cases had been seen, though nothing was fitted to them."}, "values": {"host_band_gap_eV": 6.64, "stable_charges": null, "transition_levels": [{"charges": "+4/+2", "above_valence_band_eV": 2.87, "below_conduction_band_eV": 3.77}, {"charges": "+2/+1", "above_valence_band_eV": 3.32, "below_conduction_band_eV": 3.32}, {"charges": "+1/-1", "above_valence_band_eV": null, "below_conduction_band_eV": null}, {"charges": "-1/-2", "above_valence_band_eV": 4.36, "below_conduction_band_eV": 2.28}, {"charges": "-2/-4", "above_valence_band_eV": 5.79, "below_conduction_band_eV": 0.84}], "capture_of_a_carrier": {"charge_before": 1, "captures": "hole", "zero_phonon_line_eV": 3.32, "relaxation_energy_eV": 1.67, "mean_phonon_energy_meV": 81, "huang_rhys_factor": 20.6, "classical_barrier_to_nonradiative_capture_eV": 0.41, "emission_peak_if_radiative_eV": 1.66, "emission_width_at_300_K_eV": 0.9}}}, "DD-RSH-CAM": {"method": {"name": "DD-RSH-CAM supercell at one k-point, with the atoms relaxed from where r²SCAN left them after a search in PBEsol, and corrected for its size, with r²SCAN's changes of energy in a larger supercell of 132 atoms", "program": "Our DFT code, after the semilocal runs in VASP 6.6.1, with our own scripts for the search, the relaxations and the size correction", "known_error": "As it's run here, against 9 measured levels of interstitials (all in Si or Ge), this method was 0.23 eV off on average, or 20% of the gap (54% at worst), and mostly too high, where guessing mid-gap is 26% off. Any that it didn't find in the gap (2) count as at its edge. That missed our pass mark, since it lacked over a fifth of the levels. It gave no value for 1 more. The tests of the method as it's run here weren't blind: the calculation, and our rules for which values count, were refined after results on those cases had been seen, though nothing was fitted to them."}, "values": {"host_band_gap_eV": 8.52, "stable_charges": null, "transition_levels": [{"charges": "+4/+2", "above_valence_band_eV": 4.3, "below_conduction_band_eV": 4.22}, {"charges": "+2/+1", "above_valence_band_eV": 4.65, "below_conduction_band_eV": 3.87}, {"charges": "+1/-1", "above_valence_band_eV": null, "below_conduction_band_eV": null}, {"charges": "-1/-2", "above_valence_band_eV": 5.7, "below_conduction_band_eV": 2.82}, {"charges": "-2/-4", "above_valence_band_eV": 7.04, "below_conduction_band_eV": 1.48}]}}}, "explaining_quantities": {"about": "These are for the first supercell, and the charges that came out stable, except those whose energy is only an estimate. Each functional relaxes from the last one's structure, and stops once it's predicted to gain under 8 meV more (16 in r²SCAN, after its first step), so distances may be a few hundredths of an Å off its own minimum, or still the last one's. One k-point can split bonds that should be equal, by as much as 6% for a soft centre in a narrow gap, and so a splitting of that size doesn't show a real distortion. A guest's move off its site may be false too. Orbitals are Kohn–Sham ones at the supercell's one k-point, which misses the band edges, and count from that functional's own valence-band top with no correction for the cell's charge, so they aren't transition levels. The nearest atoms needn't all be bonded.", "host_band_edges_on_r²SCAN's_structure_with_the_mean_potentials_aligned": {"r²SCAN": {"valence_band_top_eV": 0.0, "conduction_band_bottom_eV": 5.5}, "HSE06": {"valence_band_top_eV": -0.74, "conduction_band_bottom_eV": 5.89}}, "host_static_permittivity_in_r²SCAN_principal_values": [11.8, 12.6, 12.6], "r²SCAN": {"moments_and_shares": "within VASP's atomic spheres", "by_charge": {"+4": {"is_settled": false, "nearest_atoms_Å": {"O": [1.28, 1.29, 1.3], "Y": [2.46]}, "largest_move_of_a_host_atom_Å": 1.1, "the_cell's_moment_μB": 0, "highest_filled_orbital": {"eV": -0.1, "percent_on_the_guest": 0}, "lowest_empty_orbital": {"eV": 4.38, "percent_on_the_guest": 40}}, "+2": {"is_settled": false, "nearest_atoms_Å": {"O": [1.34, 1.34], "Y": [2.46, 2.48]}, "largest_move_of_a_host_atom_Å": 0.48, "the_cell's_moment_μB": 0, "highest_filled_orbital": {"eV": 0.81, "percent_on_the_guest": 34}, "lowest_empty_orbital": {"eV": 3.37, "percent_on_the_guest": 36}}, "+1": {"is_settled": false, "nearest_atoms_Å": {"O": [1.43, 1.43], "Y": [2.34]}, "largest_move_of_a_host_atom_Å": 0.36, "the_cell's_moment_μB": 1, "moment_on_the_guest_μB": 0.35, "highest_filled_orbital": {"eV": 2.19, "percent_on_the_guest": 34}, "lowest_empty_orbital": {"eV": 3.96, "percent_on_the_guest": 30}}, "-1": {"is_settled": false, "no_atom_moved_in_this_functional": true, "nearest_atoms_Å": {"O": [1.36], "Y": [2.29, 2.36, 2.36]}, "largest_move_of_a_host_atom_Å": 1.4, "the_cell's_moment_μB": 1, "highest_filled_orbital": {"eV": 2.65, "percent_on_the_guest": 29}, "lowest_empty_orbital": {"eV": 3.77, "percent_on_the_guest": 27}}, "-2": {"is_settled": false, "no_atom_moved_in_this_functional": true, "nearest_atoms_Å": {"O": [1.46], "Y": [2.2, 2.28, 2.28]}, "largest_move_of_a_host_atom_Å": 1.51, "the_cell's_moment_μB": 0, "highest_filled_orbital": {"eV": 2.83, "percent_on_the_guest": 30}, "lowest_empty_orbital": {"eV": 5.69, "percent_on_the_guest": 1}}}}, "HSE06": {"moments_and_shares": "Hirshfeld's and Voronoi's, in our DFT code", "by_charge": {"+4": {"is_settled": false, "nearest_atoms_Å": {"O": [1.27, 1.28, 1.29], "Y": [2.46]}, "largest_move_of_a_host_atom_Å": 1.11, "the_cell's_moment_μB": 0, "highest_filled_orbital": {"eV": -0.12, "percent_on_the_guest": 0}, "lowest_empty_orbital": {"eV": 5.8, "percent_on_the_guest": 38}}, "+2": {"is_settled": false, "nearest_atoms_Å": {"O": [1.33, 1.33], "Y": [2.47, 2.49]}, "largest_move_of_a_host_atom_Å": 0.5, "the_cell's_moment_μB": 0, "highest_filled_orbital": {"eV": 1.02, "percent_on_the_guest": 45}, "lowest_empty_orbital": {"eV": 4.81, "percent_on_the_guest": 40}}, "+1": {"is_settled": false, "nearest_atoms_Å": {"O": [1.42, 1.42], "Y": [2.34]}, "largest_move_of_a_host_atom_Å": 0.37, "the_cell's_moment_μB": 1, "moment_on_the_guest_μB": 0.44, "highest_filled_orbital": {"eV": 2.6, "percent_on_the_guest": 44}, "lowest_empty_orbital": {"eV": 5.16, "percent_on_the_guest": 39}}, "-1": {"is_settled": false, "nearest_atoms_Å": {"O": [1.36], "Y": [2.29, 2.34, 2.35]}, "largest_move_of_a_host_atom_Å": 1.4, "the_cell's_moment_μB": 1, "moment_on_the_guest_μB": 0.46, "highest_filled_orbital": {"eV": 2.83, "percent_on_the_guest": 49}, "lowest_empty_orbital": {"eV": 4.79, "percent_on_the_guest": 44}}, "-2": {"is_settled": false, "nearest_atoms_Å": {"O": [1.46], "Y": [2.18, 2.26, 2.27]}, "largest_move_of_a_host_atom_Å": 1.5, "the_cell's_moment_μB": 0, "highest_filled_orbital": {"eV": 2.99, "percent_on_the_guest": 50}, "lowest_empty_orbital": {"eV": 6.82, "percent_on_the_guest": 1}}}}, "DD-RSH-CAM": {"moments_and_shares": "Hirshfeld's and Voronoi's, in our DFT code", "by_charge": {"+4": {"is_settled": false, "nearest_atoms_Å": {"O": [1.25, 1.26, 1.27], "Y": [2.47]}, "largest_move_of_a_host_atom_Å": 1.15, "the_cell's_moment_μB": 0, "highest_filled_orbital": {"eV": -0.14, "percent_on_the_guest": 0}, "lowest_empty_orbital": {"eV": 8.16, "percent_on_the_guest": 33}}, "+2": {"is_settled": false, "nearest_atoms_Å": {"O": [1.29, 1.3], "Y": [2.48, 2.5]}, "largest_move_of_a_host_atom_Å": 0.49, "the_cell's_moment_μB": 0, "highest_filled_orbital": {"eV": 1.31, "percent_on_the_guest": 48}, "lowest_empty_orbital": {"eV": 7.04, "percent_on_the_guest": 38}}, "+1": {"is_settled": false, "nearest_atoms_Å": {"O": [1.41, 1.41], "Y": [2.32]}, "largest_move_of_a_host_atom_Å": 0.36, "the_cell's_moment_μB": 1, "moment_on_the_guest_μB": 0.46, "highest_filled_orbital": {"eV": 2.86, "percent_on_the_guest": 46}, "lowest_empty_orbital": {"eV": 7.22, "percent_on_the_guest": 38}}, "-1": {"is_settled": false, "nearest_atoms_Å": {"O": [1.36], "Y": [2.3, 2.35, 2.36]}, "largest_move_of_a_host_atom_Å": 1.38, "the_cell's_moment_μB": 1, "moment_on_the_guest_μB": 0.48, "highest_filled_orbital": {"eV": 3.38, "percent_on_the_guest": 51}, "lowest_empty_orbital": {"eV": 6.88, "percent_on_the_guest": 42}}, "-2": {"is_settled": false, "nearest_atoms_Å": {"O": [1.45], "Y": [2.19, 2.27, 2.28]}, "largest_move_of_a_host_atom_Å": 1.48, "the_cell's_moment_μB": 0, "highest_filled_orbital": {"eV": 3.57, "percent_on_the_guest": 53}, "lowest_empty_orbital": {"eV": 8.71, "percent_on_the_guest": 1}}}}}, "structure": {"host": {"relaxed_in": "r²SCAN", "relaxed_by": "our DFT code", "cell": {"a": 3.796, "c": 18.899}, "sites": [["Y", "6c", 0, 0, 0.2415], ["O", "6c", 0, 0, 0.1213], ["F", "6c", 0, 0, 0.3695]], "starting_structure": "a measured one from the Crystallography Open Database"}, "defect_in_r²SCAN": {"supercell_vectors_Å": [[7.592, -6.575, 0.0], [-7.592, -2.192, 6.3], [-1.898, -7.671, -6.3]], "the_16_nearest_atoms_from_the_guest_by_charge_Å": {"+4, not settled": [["O", 0.39, -0.24, 1.2], ["O", 0.35, 1.1, -0.58], ["O", -0.73, -0.87, -0.63], ["Y", 0.71, -0.28, -2.34], ["Y", -1.63, -1.44, 1.52], ["Y", 0.5, 2.24, 1.45], ["O", 2.26, -1.17, -1.08], ["F", -1.44, 1.0, 2.27], ["Y", 2.54, -1.31, 1.27], ["F", -1.29, 0.86, -2.73], ["O", -3.19, -0.22, 0.52], ["F", 2.39, 1.03, 2.21], ["O", -1.29, 3.13, 0.51], ["F", 0.39, -2.6, 2.38], ["F", 0.37, -2.38, -2.77], ["F", 2.29, 1.12, -2.76]], "+2, not settled": [["O", -1.1, -0.24, 0.72], ["O", 0.32, -1.11, -0.67], ["Y", -1.71, -0.14, -1.76], ["Y", 0.7, -1.55, 1.81], ["O", 2.39, -0.39, 0.94], ["O", -1.56, 1.94, -0.92], ["F", 0.42, 0.78, -2.54], ["F", 0.46, 0.77, 2.58], ["Y", 2.43, -0.19, -1.39], ["Y", -1.41, 2.03, 1.43], ["O", 2.39, 1.93, -0.83], ["O", 0.46, 3.03, 0.87], ["Y", 0.46, 2.96, -1.4], ["Y", 2.32, 1.88, 1.42], ["F", -1.34, -2.35, -2.42], ["O", -3.3, -1.27, -0.82]], "+1, not settled": [["O", -1.21, -0.28, 0.71], ["O", 0.35, -1.2, -0.69], ["Y", -1.6, -0.13, -1.69], ["Y", 0.68, -1.45, 1.7], ["O", 2.5, -0.33, 0.93], ["O", -1.53, 2.02, -0.93], ["F", 0.48, 0.81, -2.55], ["F", 0.49, 0.82, 2.57], ["Y", 2.42, -0.18, -1.37], ["Y", -1.37, 2.0, 1.38], ["O", 0.49, 3.05, 0.86], ["O", 2.42, 1.95, -0.84], ["Y", 0.48, 2.98, -1.41], ["Y", 2.36, 1.9, 1.41], ["O", -3.31, -1.28, -0.87], ["O", 0.54, -3.52, 0.9]], "-1, not settled": [["O", 0.0, -1.3, -0.41], ["Y", 0.01, 2.23, 0.52], ["Y", -2.03, -1.08, 0.49], ["Y", 2.03, -1.09, 0.5], ["Y", 0.01, 0.03, -2.38], ["O", 0.01, 2.22, -1.76], ["F", -2.0, 1.2, 1.65], ["F", 2.01, 1.2, 1.64], ["F", 0.03, -2.32, 1.76], ["O", -2.04, -1.05, -1.87], ["O", 2.05, -1.04, -1.86], ["F", -1.9, -1.04, 2.9], ["F", 1.93, -1.04, 2.92], ["F", 0.0, 2.24, 2.93], ["O", -1.96, -3.28, -0.04], ["O", 1.96, -3.28, -0.06]], "-2, not settled": [["O", 0.01, -1.37, -0.5], ["Y", 0.01, 2.14, 0.51], ["Y", 0.02, 0.02, -2.28], ["Y", -1.95, -1.06, 0.52], ["Y", 1.95, -1.07, 0.54], ["F", -2.01, 1.21, 1.68], ["F", 2.03, 1.19, 1.66], ["O", 0.01, 2.29, -1.78], ["F", 0.06, -2.3, 1.78], ["O", -2.09, -1.07, -1.85], ["O", 2.1, -1.06, -1.84], ["F", -1.87, -1.04, 2.95], ["F", 1.93, -1.03, 2.98], ["F", 0.01, 2.24, 2.96], ["O", -1.96, -3.29, -0.01], ["O", 1.96, -3.3, -0.02]], "-4, not settled": [["Y", 0.0, 0.01, 2.18], ["Y", 1.7, 0.98, -1.02], ["Y", -1.7, 0.99, -1.03], ["Y", 0.0, -1.96, -1.03], ["F", -0.01, -2.38, 1.4], ["F", 2.09, 1.2, 1.39], ["F", 0.01, 0.01, -2.78], ["F", -2.09, 1.23, 1.39], ["O", 0.0, 2.34, -1.72], ["O", -2.04, -1.17, -1.75], ["O", 2.05, -1.18, -1.74], ["O", 1.92, -1.09, 2.89], ["O", -1.9, -1.11, 2.91], ["O", -0.02, 2.21, 2.92], ["F", 1.89, -3.26, -0.04], ["F", -1.9, -3.28, -0.09]]}}}, "notes": {"on all the methods": ["Charges from +4 to −4 were calculated, in a supercell of 66 atoms whose images lie 10.0 Å apart. There, at one mean-value k-point, away from Γ, VASP relaxed 155 defect structures with PBEsol, and then, with r²SCAN, the best at each charge that the defect held. A relaxation stops, often at its first step in the second functional, once it is predicted to gain under 4 meV more in the first or 8 meV in the second (16 after its first step), and that gain is counted. One that runs out of steps may have up to 50 meV left. The size correction (after Kumagai and Oba) uses a static permittivity of 11.8 to 12.6 by axis. Of the structures in PBEsol, 96 began from random places, at charges of +4, +3, +2, +1, 0, −2, −3 and −4, and seven of these came to no usable end. Where PBEsol left other forms near the best there, the lowest few were relaxed in r²SCAN too. Last, twelve in PBEsol began from the best structure of a nearby charge. That stage, with its finds carried to nearby charges, lowered the first supercell's own state by 0.13 eV at +2, 0.06 eV at +1, 1.72 eV at −1, 1.53 eV at −2, 1.28 eV at −3 and 2.01 eV at −4.", "Only its likeliest places and some random ones were calculated, so a lower one may have been missed.", "A guest that takes a host atom's site, and leaves that atom between the others, can count as this defect too, but the search often misses such forms. The values aren't compared with those of the two as separate defects, which may cost less.", "At a charge of −4 it has in effect taken one F's site in the first supercell, so the atom without a site is the host's.", "Only the nearest neighbours are listed, so longer bonds may be left out.", "Every value leaves out spin–orbit coupling, which in r²SCAN hardly changes the host's gap.", "The host was relaxed with its symmetry kept. On a coarser k-mesh that both codes took, VASP's gap with the supercell's PAW files differs from our DFT code's in HSE06 by −0.002 eV (+0.0%), and in DD-RSH-CAM by +0.013 eV (+0.2%).", "DD-RSH-CAM's share of exact exchange comes from the electronic permittivity in r²SCAN, and wasn't made self-consistent. Fitted to the screening in the random-phase approximation on r²SCAN's bands, its inverse range is 1.47 Å⁻¹.", "The search can still miss a lower structure. In 91 settled defects of a random sample, twelve further random starting structures at each charge that they held lowered the least energy at some Fermi level by over 0.1 eV in 11, in r²SCAN's first supercell. The median of those falls was 0.4 eV (17% of the gap), and the largest 1.9 eV. Counting unstable charges too, 27 of 424 states fell by over 0.1 eV. This record's values include no such further random structures.", "At a charge of +2 and +1, the stage with random starts replaced the search's earlier state, for a gain of under 0.5 eV. That earlier state didn't go on to any larger supercell or hybrid, where it could be the lower. ", "To scale any error here, 0.1 eV is 1.5% of this crystal's gap in HSE06. The tests and other runs of ours that the methods' notes cite mostly used earlier builds of the programs."], "on r²SCAN": ["Aligned by the mean electrostatic potential, HSE06's valence-band top lies 0.74 eV below r²SCAN's, and its conduction-band bottom 0.39 eV above r²SCAN's, whose gap is 5.50 eV with the supercell's settings. Unless it is said below, a deep level stays put while those edges move, so its depth changes by that edge's shift.", "With r²SCAN, VASP also relaxed the states that are stable or nearly so in a larger supercell, of 132 atoms whose images lie 12.8 Å apart, and corrected them likewise. That changed their energies by +0.08 eV at +4, −0.12 eV at +3, −0.02 eV at +2, 0.00 eV at +1, −0.03 eV at 0, 0.00 eV at −1, −0.03 eV at −2, +0.05 eV at −3 and +0.09 eV at −4. The results include those changes, while the structures and the relaxation that follows a capture are the first cell's. Any other charge takes the change of the nearest one that was repeated. Counting from the valence-band top, the first cell alone gave (+4/+2) at 2.58 eV; (+2/+1) at 3.06 eV; (+1/−1) at 3.85 eV; (−1/−2) at 4.35 eV; (−2/−4) at 5.62 eV. Not all of that is settled.", "The level (+4/+2) takes more than one electron at once (negative U), and there the charge +3 lies 0.17 eV higher. The level (−2/−4) takes more than one electron at once (negative U), and there the charge −3 lies 0.29 eV higher.", "At a charge of +2, it has 2 O at 1.34 Å. At a charge of +1, with one unpaired electron and 44% of the atoms' spin on one C, it has 2 O at 1.43 Å. At a charge of +4, it has 3 O at 1.29 Å, and 2 O atoms have moved 0.9 to 1.1 Å towards it. At a charge of −1, with one unpaired electron and 65% of the atoms' spin on one C and one O, it has 1 O at 1.36 Å, and one O atom has moved 1.4 Å away from it. At a charge of −2, it has 1 O at 1.46 Å, and one O atom has moved 1.5 Å away from it.", "At a charge of +2 the defect can capture an electron from the conduction-band bottom, which frees 3.56 eV. The atoms then move, by 2.4 amu^½ Å in mass-weighted distance, and give 1.47 eV to phonons, so the emission peaks at 2.09 eV. Of that relaxation, 0.48 eV is the correction for the cell's size, mostly for the ions' polarisation beyond it. The motion and its forces are only those within the cell. By the forces that set off that motion, the phonons' mean energy is 78 meV, and so the Huang–Rhys factor is 19. That makes the band 0.80 eV wide at half its height in the cold, and 0.84 eV at 300 K. The two states' parabolas cross 0.74 eV up, which is the classical barrier to capture without light. Any error in HSE06's gap passes into these energies. Stiff modes rule the phonons' mean energy, so the Huang–Rhys factor is a lower bound. The electron is taken from its band's edge, though by this method it first traps itself in this crystal, by perhaps 0.66 eV, which would lower the zero-phonon line by as much. In our tests of an earlier version of this method in GaN, emission peaks were 0.15 to 0.9 eV too low, or 4 to 26% of its gap.", "The closed shell at a charge of 0 came out unstable beside a stable open one, from whose structure it may not have been started. So a lower form or spin of it may have been missed, and its energy and levels aren't settled. That charge may be the lowest in mid-gap, so the energy there isn't settled.", "These numbers aren't settled, and are only for information. The charges that came out stable are +4, +2, +1, −1, −2 and −4. With the Fermi level at the valence-band top, the formation energy came out at 6.36 eV at a charge of 0. Counted from the valence-band top, the runs put the level (+1/−1) at 3.84 eV. In mid-gap the formation energy came out at 5.71 eV.", "With the Fermi level less than 1.44 eV above the valence-band top, or less than 0.20 eV below the conduction-band bottom, its energy is below zero, so it would form until it had pushed the Fermi level back.", "The size correction reaches 2.9 eV in the first supercell, so the energy at a charge of +4, +3 and −4 is less sure. Its structure at a charge of 0 and −4 isn't described here, and may differ by bonds that are broken or made. HSE06 often makes so wide a gap too narrow, by a few tenths of an eV or, in the widest, by over 2 eV, so levels may lie further from one edge or both than is given, and one just inside the true gap may be missed. The edges' error also passes into the formation energies of charged states, and of those with a shallow or localised carrier.", "The chemical potentials rest on energies at 0 K in r²SCAN, by our DFT code, of the elements, the host and any competing phases, each relaxed within its symmetry and searched for lower magnetic states in small cells. Those phases were picked from lists of known and predicted crystals by earlier calculations and learned potentials' estimates, so one may have been missed. Unmeasured cells that seem to be only the host with a little of the guest weren't counted.", "At a charge of −2 it has in effect taken one O's site in the first supercell, so the atom without a site is the host's."], "on HSE06": ["Our DFT code then relaxed the perfect cell and nine of the defect's structures in HSE06, on the same lattice. The perfect cell's atoms moved by up to 0.01 Å, which gained 0.02 eV, and the defect's structures were given the same moves beforehand. The valence-band top and the gap of 6.64 eV are HSE06's by our DFT code for the crystal's own cell, whose atoms were relaxed likewise, but on a k-mesh and with its symmetry kept. That hardly changed the gap.", "The study in r²SCAN has these doubts. The closed shell at a charge of 0 came out unstable beside a stable open one, from whose structure it may not have been started. So a lower form or spin of it may have been missed, and its energy and levels aren't settled. That charge may be the lowest in mid-gap, so the energy there isn't settled. The hybrid started only from its structures, so a level beside a charge of 0 isn't settled here either.", "At each structure's end our DFT code searched for a lower electronic state, with the net spin free. The atoms were held in that search, so it can miss a state that is lower only once they have moved. For the states that count it found none more than 0.03 eV lower.", "With r²SCAN, VASP also relaxed the states that are stable or nearly so in a larger supercell, of 132 atoms whose images lie 12.8 Å apart, and corrected them likewise. That changed their energies by +0.08 eV at +4, −0.12 eV at +3, −0.02 eV at +2, 0.00 eV at +1, −0.03 eV at 0, 0.00 eV at −1, −0.03 eV at −2, +0.05 eV at −3 and +0.09 eV at −4. HSE06 wasn't run in that cell, and its energies at those charges are given the same changes. Any other charge takes the change of the nearest one that was repeated.", "As the Fermi level rises through the gap, the defect's charge seems to go from +4 to +2, then +1, then −1, then −2, then −4. (+4/+2) lies 2.87 eV above the valence-band top and 3.77 eV below the conduction-band bottom. It takes more than one electron at once (negative U), and there the charge +3 lies 0.18 eV higher. (+2/+1) lies 3.32 eV above the valence-band top and 3.32 eV below the conduction-band bottom. (+1/−1) isn't settled, and came out 3.93 eV above the valence-band top and 2.71 eV below the conduction-band bottom. It takes more than one electron at once (negative U), and there the charge 0 lies 0.12 eV higher. (−1/−2) lies 4.36 eV above the valence-band top and 2.28 eV below the conduction-band bottom. (−2/−4) lies 5.79 eV above the valence-band top and 0.84 eV below the conduction-band bottom. It takes more than one electron at once (negative U), and there the charge −3 lies 0.45 eV higher.", "Counting from the valence-band top, the study from r²SCAN's energies, in the same gap, has (+4/+2) at 2.53 eV; (+2/+1) at 3.08 eV; (+1/−1) at 3.84 eV; (−1/−2) at 4.33 eV; (−2/−4) at 5.67 eV. Not all of that study's levels are settled.", "At a charge of +2, it has 2 O at 1.33 Å. At a charge of +1, with one unpaired electron and 44% of the atoms' spin on one C, it has 2 O at 1.42 Å. At a charge of +4, it has 3 O at 1.28 Å, and 2 O atoms have moved 0.9 to 1.1 Å towards it. At a charge of −1, with one unpaired electron and 46% of the atoms' spin on one C, it has 1 O at 1.36 Å, and one O atom has moved 1.4 Å away from it. At a charge of −2, it has 1 O at 1.46 Å, and one O atom has moved 1.5 Å away from it.", "The defect's own relaxation in HSE06 gained 0.05 eV at +4, 0.03 eV at +3, 0.03 eV at +2, 0.01 eV at +1, 0.00 eV at 0, 0.00 eV at −1, 0.01 eV at −2, 0.00 eV at −3 and 0.01 eV at −4.", "At a charge of +1 the defect can capture a hole from the valence-band top, which frees 3.32 eV. The atoms then move, by 2.5 amu^½ Å in mass-weighted distance, and give 1.67 eV to phonons, so the emission peaks at 1.66 eV. Of that relaxation, 0.48 eV is the correction for the cell's size, mostly for the ions' polarisation beyond it. The motion and its forces are only those within the cell. By the forces that set off that motion, the phonons' mean energy is 81 meV, and so the Huang–Rhys factor is 21. That makes the band 0.87 eV wide at half its height in the cold, and 0.90 eV at 300 K. The two states' parabolas cross 0.41 eV up, which is the classical barrier to capture without light. Any error in HSE06's gap passes into these energies. Stiff modes rule the phonons' mean energy, so the Huang–Rhys factor is a lower bound. This hybrid's light, as it's calculated here, wasn't checked against measurement.", "HSE06 often makes so wide a gap too narrow, by a few tenths of an eV or, in the widest, by over 2 eV, so levels may lie further from one edge or both than is given, and one just inside the true gap may be missed.", "At a charge of −2 it has in effect taken one O's site in the first supercell, so the atom without a site is the host's."], "on DD-RSH-CAM": ["Our DFT code then relaxed the perfect cell and nine of the defect's structures in DD-RSH-CAM, on the same lattice. The perfect cell's atoms moved by up to 0.01 Å, which gained 0.02 eV, and the defect's structures were given the same moves beforehand. The valence-band top and the gap of 8.52 eV are DD-RSH-CAM's by our DFT code for the crystal's own cell, whose atoms were relaxed likewise, but on a k-mesh and with its symmetry kept. That hardly changed the gap. DD-RSH-CAM's share of exact exchange falls from 100% at short range to 31% at long range, which is the inverse of the crystal's electronic permittivity, and is half way between at 0.3 Å.", "The study in r²SCAN has these doubts. The closed shell at a charge of 0 came out unstable beside a stable open one, from whose structure it may not have been started. So a lower form or spin of it may have been missed, and its energy and levels aren't settled. That charge may be the lowest in mid-gap, so the energy there isn't settled. The hybrid started only from its structures, so a level beside a charge of 0 isn't settled here either.", "At each structure's end our DFT code searched for a lower electronic state, with the net spin free. The atoms were held in that search, so it can miss a state that is lower only once they have moved. For the states that count it found none more than 0.03 eV lower.", "With r²SCAN, VASP also relaxed the states that are stable or nearly so in a larger supercell, of 132 atoms whose images lie 12.8 Å apart, and corrected them likewise. That changed their energies by +0.08 eV at +4, −0.12 eV at +3, −0.02 eV at +2, 0.00 eV at +1, −0.03 eV at 0, 0.00 eV at −1, −0.03 eV at −2, +0.05 eV at −3 and +0.09 eV at −4. DD-RSH-CAM wasn't run in that cell, and its energies at those charges are given the same changes. Any other charge takes the change of the nearest one that was repeated.", "As the Fermi level rises through the gap, the defect's charge seems to go from +4 to +2, then +1, then −1, then −2, then −4. (+4/+2) lies 4.30 eV above the valence-band top and 4.22 eV below the conduction-band bottom. It takes more than one electron at once (negative U), and there the charge +3 lies 0.17 eV higher. (+2/+1) lies 4.65 eV above the valence-band top and 3.87 eV below the conduction-band bottom. (+1/−1) isn't settled, and came out 5.18 eV above the valence-band top and 3.35 eV below the conduction-band bottom. It takes more than one electron at once (negative U), and there the charge 0 lies 0.26 eV higher. (−1/−2) lies 5.70 eV above the valence-band top and 2.82 eV below the conduction-band bottom. (−2/−4) lies 7.04 eV above the valence-band top and 1.48 eV below the conduction-band bottom. It takes more than one electron at once (negative U), and there the charge −3 lies 0.43 eV higher.", "Counting from the valence-band top, the study from r²SCAN's energies, in HSE06's gap of 6.6 eV, has (+4/+2) at 2.53 eV; (+2/+1) at 3.08 eV; (+1/−1) at 3.84 eV; (−1/−2) at 4.33 eV; (−2/−4) at 5.67 eV. That puts (+4/+2) 4.11 eV, (+2/+1) 3.56 eV, (+1/−1) 2.80 eV, (−1/−2) 2.31 eV and (−2/−4) 0.96 eV below HSE06's conduction-band bottom. Not all of that study's levels are settled.", "At a charge of +2, it has 2 O at 1.30 Å. At a charge of +1, with one unpaired electron and 46% of the atoms' spin on one C, it has 2 O at 1.41 Å. At a charge of +4, it has 3 O at 1.26 Å, and 2 O atoms have moved 1.0 to 1.1 Å towards it. At a charge of −1, with one unpaired electron and 48% of the atoms' spin on one C, it has 1 O at 1.36 Å, and one O atom has moved 1.4 Å away from it. At a charge of −2, it has 1 O at 1.45 Å, and one O atom has moved 1.5 Å away from it.", "The defect's own relaxation in DD-RSH-CAM gained 0.15 eV at +4, 0.09 eV at +3, 0.12 eV at +2, 0.04 eV at +1, 0.02 eV at 0, 0.02 eV at −1, 0.02 eV at −2, 0.02 eV at −3 and 0.03 eV at −4.", "The following capture's numbers are only for information, and aren't settled, since one of its two states isn't counted as stable. At a charge of +3 the defect can capture an electron from the conduction-band bottom, which frees 4.39 eV. Of that relaxation, 0.42 eV is the correction for the cell's size, mostly for the ions' polarisation beyond it. The motion and its forces are only those within the cell. Any error in DD-RSH-CAM's gap passes into these energies. So this capture's relaxation probably includes a step from one well to another, which one pair of parabolas doesn't describe, and no phonon energy, Huang–Rhys factor, barrier or width is given. This capture is at the level (+3/+2), 4.13 eV above the valence-band top and 4.39 eV below the conduction-band bottom. That isn't among the levels above, since the state at a charge of +3 misses being stable by 0.17 eV where it comes nearest. In that state, with one unpaired electron and 46% of the atoms' spin on one C, it has 3 O at 1.35 Å, and 2 O atoms have moved 0.7 to 0.9 Å towards it.", "In our tests on oxides of Zn, Cd or main-group metals, DD-RSH-CAM's gap was usually wider than the measured one, in nine of them by 0.7 eV on average. So this gap may be too wide, and levels may lie nearer one edge or both than is given."]}, "run_times": ["HSE06 single point, with a search for lower states, in our DFT code, 2 runs (66 to 67 atoms): 161 to 251 s each on 8 vCPUs (AMD EPYC, Intel Xeon).", "HSE06 relaxation, with a search for lower states, in our DFT code, 10 runs (66 to 67 atoms): 174 to 1,062 s each on 8 vCPUs (AMD EPYC, Intel Xeon).", "HSE06 band edges of the host in our DFT code (6 atoms): 12 s on 16 vCPUs (AMD EPYC).", "HSE06 relaxation of the host's own cell in our DFT code (6 atoms): 43 s on 8 vCPUs (AMD EPYC).", "HSE06 band edges of the host in our DFT code (6 atoms): 22 s on 8 vCPUs (AMD EPYC).", "DD-RSH-CAM single point, with a search for lower states, in our DFT code, 2 runs (66 to 67 atoms): 415 to 629 s each on 8 vCPUs (AMD EPYC, Intel Xeon).", "DD-RSH-CAM relaxation, with a search for lower states, in our DFT code, 11 runs (66 to 67 atoms): 368 to 3,538 s each on 8 vCPUs (AMD EPYC, Intel Xeon).", "DD-RSH-CAM band edges of the host in our DFT code (6 atoms): 27 s on 16 vCPUs (AMD EPYC).", "DD-RSH-CAM relaxation of the host's own cell in our DFT code (6 atoms): 59 s on 8 vCPUs (AMD EPYC).", "DD-RSH-CAM band edges of the host in our DFT code (6 atoms): 104 s on 8 vCPUs (Intel Xeon).", "HSE06 single point of a reference in our DFT code (4 atoms): 24 s on 8 vCPUs (AMD EPYC).", "r²SCAN single point, with a search for lower states, in our DFT code, 7 runs (66 to 67 atoms): 31 to 200 s each on 8 vCPUs (AMD EPYC, Intel Xeon).", "r²SCAN single point of a reference in our DFT code (4 atoms): 4 s on 8 vCPUs (AMD EPYC).", "G₀W₀ of the host in our DFT code (6 atoms): 42 s on 16 vCPUs (AMD EPYC).", "G₀W₀ of a doped supercell in our DFT code, 3 runs (67 atoms): 63 to 156 s each on 16 vCPUs (AMD EPYC, Intel Xeon)."]}